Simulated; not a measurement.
{"formula": "KBCF6", "space_group": "P2_1/c", "property": "elastic stiffness", "method": {"name": "r²SCAN, from the stresses under strains of about 1% with the atoms relaxed, at 0 K", "program": "dft", "known_error": "In our tests of r²SCAN on semiconductors and insulators without moments, the bulk modulus was typically 6% from the measured one (167 crystals), and the shear modulus 4%, mostly too high (57)."}, "notes": ["The constants are the independent ones, in Voigt's notation, with x along a and y in the plane of a and b.", "The first three moduli are a polycrystal's, as Hill's means of Reuss's and Voigt's bounds, and they give the sound speeds and the Debye temperature. The hydrostatic bulk modulus is a single crystal's, in the limit of zero pressure. The minimum conductivity is Cahill's estimate of what vibrations alone would carry in the same solid fully disordered, at high temperature, and isn't the crystal's.", "An elastically stable crystal can still have unstable vibrations.", "The remaining notes are on the crystal's structure and ground state.", "The gap of a halide in r²SCAN is typically 25 to 35% too narrow, by our tests."], "structure": {"cell": {"a": 4.776, "b": 16.272, "c": 6.283, "beta": 102.85}, "sites": [["K", "4e", 0.1891, 0.1547, 0.226], ["B", "4e", 0.2769, 0.6618, 0.8431], ["C", "4e", 0.3844, 0.5814, 0.7266], ["F", "4e", 0.0298, 0.6946, 0.7057], ["F", "4e", 0.1983, 0.5168, 0.7066], ["F", "4e", 0.2206, 0.6379, 0.0441], ["F", "4e", 0.3581, 0.0522, 0.6653], ["F", "4e", 0.4118, 0.5969, 0.517], ["F", "4e", 0.5029, 0.2209, 0.6169]], "relaxed_in": "r²SCAN", "starting_structure": "a measured one from the Crystallography Open Database"}, "values": {"bulk_modulus_GPa": 18.6, "shear_modulus_GPa": 8.2, "young_modulus_GPa": 21.3, "poisson_ratio": 0.31, "elastically_stable": true, "elastic_constants_GPa": {"C11": 31.2, "C12": 8.7, "C13": 13.8, "C22": 38.3, "C23": 9.3, "C33": 36.4, "C44": 7.5, "C55": 10.5, "C66": 3.7, "C15": -5.0, "C25": -2.2, "C35": 2.2, "C46": -0.8}, "density_g_per_cm3": 2.45, "hydrostatic_bulk_modulus_GPa": 18.3, "bulk_modulus_bounds_GPa": [18.3, 18.8], "shear_modulus_bounds_GPa": [7.0, 9.3], "universal_anisotropy_index": 1.6, "bulk_over_shear_modulus": 2.28, "young_moduli_along_x_y_z_GPa": [22.3, 34.6, 27.3], "linear_compressibilities_along_x_y_z_per_TPa": [22.9, 18.3, 13.4], "longitudinal_sound_speed_km_per_s": 3.46, "transverse_sound_speed_km_per_s": 1.82, "mean_sound_speed_km_per_s": 2.04, "debye_temperature_K": 257, "minimum_lattice_thermal_conductivity_W_per_m_K": 0.71}, "ground_state": {"method": "r²SCAN", "program": "dft", "energy_above_hull_meV_per_atom": 219, "magnetic_order": "none"}, "run_times": {"this_property": ["r²SCAN relaxation in a fixed cell for the elastic constants, 9 runs (36 atoms, 40 k-points): from 21 s to 81 s (both of those: 6 steps) on 16 vCPUs, summing to 6.5 min."]}}